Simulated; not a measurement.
{"formula": "GaSbO4", "space_group": "Cmmm", "property": "lattice thermal conductivity", "of": {"temperature_K": 600}, "method": {"name": "the phonons' Boltzmann equation with three-phonon, four-phonon and isotope scattering, and wave-like tunnelling between branches, on forces from r²SCAN", "program": "The DFT code, phono3py 4.13 and FourPhonon 1.3, with our own scripts for the force constants", "known_error": "In our test of r²SCAN near 300 K on 44 crystals that are bonded in three dimensions, it lay typically 13% above single crystals' measured values and 50% above polycrystals', and one in ten was off by a factor of 2."}, "notes": ["The conductivity is a mean over directions, for the perfect lattice as it is at 0 K, whether or not that survives to this temperature.", "The force constants were fitted to the forces in 156 randomly displaced supercells, with Born charges found by perturbation theory with r²SCAN.", "The strongest bonds set the cubic forces' share, which says little of a loosely held atom.", "The carriers' medians are weighted by the heat that each mode carries, and that of the free path needn't be the product of the other two. These medians follow whichever modes still carry the heat, so more scattering can raise them.", "The carriers' speed along a direction is only its part that way, and the figures that name no direction are of the mean.", "Branches are counted from the lowest at each wavevector.", "The phonons' mesh has 2,142 wavevectors, and a listed mode's share of the heat is that of all its equivalent wavevectors together. The modes nearest Γ also stand for the longer waves that the mesh misses, so their shares, and those of the lowest frequencies, depend on the mesh.", "Tunnelling between branches is in the conductivity, and is left out of the shares of the heat and of the medians.", "The crystal is taken as perfectly ordered, and any mixing of its elements on one kind of site, as in a solid solution, would usually lower the conductivity, and greatly if their masses differ widely.", "An element's sites are numbered in the order in which the structure lists them.", "Wavevectors q are in the reciprocal axes of the conventional cell.", "The values leave out spin–orbit coupling.", "The remaining notes are on the crystal's structure and ground state.", "The gap in r²SCAN is typically 20 to 30% too narrow, by our tests."], "values": {"conductivity_W_per_m_K": 14, "conductivity_by_axis_W_per_m_K": {"a": 16, "b": 8.4, "c": 19}, "isotopically_pure_conductivity_W_per_m_K": 15, "conductivity_in_100_nm_grains_W_per_m_K": 10, "conductivity_by_axis_within_one_100_nm_grain_W_per_m_K": {"a": 10, "b": 6.2, "c": 14}, "frequency_below_which_heat_is_carried_in_100_nm_grains_cm-1": {"50%": 139, "90%": 325}, "percent_of_heat_by_the_lowest_three_branches_in_100_nm_grains": 66, "lattice_thermal_diffusivity_mm2_per_s": 4.1, "isochoric_heat_capacity_MJ_per_m3_K": 3.5, "heat_carriers": {"median_free_path_nm": 23, "median_speed_km_per_s": 4.0, "median_lifetime_ps": 5.3, "percent_of_heat_capacity_that_carries_half_the_heat": 1.7}, "heat_carriers_along_the_best_direction": {"median_speed_km_per_s": 3.7, "median_lifetime_ps": 4.2, "percent_of_heat_capacity_that_carries_half_the_heat": 1.4}, "heat_carriers_along_the_worst_direction": {"median_speed_km_per_s": 2.7, "median_lifetime_ps": 5.1, "percent_of_heat_capacity_that_carries_half_the_heat": 1.0}, "frequency_below_which_heat_is_carried_cm-1": {"50%": 113, "90%": 293}, "percent_of_heat_by_frequency_cm-1": {"0 to 50": 14, "50 to 100": 28, "100 to 150": 25, "150 to 200": 13, "200 to 250": 6, "250 to 300": 5, "300 to 350": 4, "350 to 400": 2, "over 400": 4}, "percent_of_heat_by_branch": {"1": 24, "2": 24, "3": 26, "4": 5, "5": 5, "6": 3, "7 to 18": 12}, "modes_that_carry_the_most_heat": [{"branch": 3, "at": "q = (0, 0, 1/17)", "equivalent_wavevectors": 2, "frequency_cm-1": 55, "speed_km_per_s": 8.4, "lifetime_ps": 59, "percent_of_heat": 3.2}, {"branch": 3, "at": "q = (1/9, 0, 0)", "equivalent_wavevectors": 2, "frequency_cm-1": 53, "speed_km_per_s": 9.0, "lifetime_ps": 36, "percent_of_heat": 1.9}, {"branch": 2, "at": "q = (1/9, 0, 1/17)", "equivalent_wavevectors": 4, "frequency_cm-1": 46, "speed_km_per_s": 5.3, "lifetime_ps": 51, "percent_of_heat": 1.8}, {"branch": 3, "at": "q = (1/9, 1/7, 0)", "equivalent_wavevectors": 4, "frequency_cm-1": 59, "speed_km_per_s": 7.2, "lifetime_ps": 21, "percent_of_heat": 1.5}, {"branch": 1, "at": "q = (1/9, 0, 0)", "equivalent_wavevectors": 2, "frequency_cm-1": 16, "speed_km_per_s": 2.8, "lifetime_ps": 280, "percent_of_heat": 1.5}, {"branch": 3, "at": "q = (1/9, 1/7, 1/17)", "equivalent_wavevectors": 8, "frequency_cm-1": 80, "speed_km_per_s": 7.3, "lifetime_ps": 12, "percent_of_heat": 1.5}, {"branch": 3, "at": "q = (1/9, 0, 1/17)", "equivalent_wavevectors": 4, "frequency_cm-1": 68, "speed_km_per_s": 7.8, "lifetime_ps": 18, "percent_of_heat": 1.4}, {"branch": 2, "at": "q = (0, 0, 1/17)", "equivalent_wavevectors": 2, "frequency_cm-1": 27, "speed_km_per_s": 4.2, "lifetime_ps": 100, "percent_of_heat": 1.3}], "heat_capacity_weighted_anharmonic_linewidth_percent_of_frequency": 2.2, "cubic_forces_at_classical_thermal_displacements_percent_of_harmonic": 17, "four_phonon_percent_of_heat_carrying_phonons_scattering": 9, "tunnelling_percent_of_conductivity": 3}, "structure": {"cell": {"a": 6.38, "b": 6.614, "c": 3.063}, "sites": [["Ga", "2a", 0, 0, 0], ["Sb", "2c", 0.5, 0, 0.5], ["O", "4h", 0.1935, 0, 0.5], ["O", "4i", 0, 0.3052, 0]], "relaxed_in": "r²SCAN", "starting_structure": "a calculated one from the Materials Project"}, "ground_state": {"method": "r²SCAN", "program": "dft", "energy_above_hull_meV_per_atom": 0, "magnetic_order": "none"}, "notes_on_the_results": {"notes": ["The conductivity would be 10% higher without four-phonon scattering, and 1% higher in the relaxation-time approximation.", "Our own correction for the longest sound waves, which phono3py's mesh samples poorly, gives 9% of the conductivity.", "The grains' walls are taken to scatter every phonon. The conductivity in grains includes 0.42 W/(m K) of tunnelling, which was calculated again with the walls' scattering added to the modes' widths. The values by axis within one grain include tunnelling.", "By the fitted force constants, the lowest optical mode at Γ is 139 cm⁻¹, with 100% of its kinetic energy on O (52% on O1 and 48% on O2); and the lowest mode of the waves that double the cell, at the zone-boundary point q = (1, 0, 0), is 97 cm⁻¹, moving the atoms mostly along a, with 53% of its kinetic energy on Sb, 34% on Ga and 13% on O. A mode can be low because its atoms are heavy, so these shares needn't show which atom is held most loosely.", "A separate calculation of its harmonic spectrum, by frozen waves, found no imaginary mode at its own wavevectors."]}, "run_times": {"this_property": ["Drawing of randomly displaced supercells: 2 s on 4 vCPUs (AMD EPYC).", "r²SCAN single point, 158 runs: from 8 s (18 atoms, 3×3×3 k-mesh) to 29 s (30 atoms, 3×3×3 k-mesh) on 4 vCPUs (AMD EPYC), summing to 40 min.", "r²SCAN single point, 2 runs (30 atoms, 48 k-points): 11 to 12 s each on 16 vCPUs (AMD EPYC).", "r²SCAN DFPT permittivity and Born charges with their ground state (6 atoms, 216 k-points, further k-points of its own for the field's response): 21 s on 4 vCPUs (AMD EPYC 9R45).", "phono3py and FourPhonon, phonon Boltzmann transport with three-phonon scattering and randomly sampled four-phonon processes, after a fit of force constants to given forces (6 atoms, 2,142 three-phonon q-points): 4.2 min on 16 vCPUs (AMD EPYC).", "Together these used 3.9 vCPU-hours."]}}